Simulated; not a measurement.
{"formula": "FeCO3", "space_group": "R-3c", "property": "how the gap and the moments change with volume and pressure", "method": {"name": "a calculation under pressure, starting from the crystal as relaxed in LAK", "program": "VASP 6.6.1", "run_in": "LAK", "as_run": ["VASP calculated the response to pressure, in LAK."], "in_general": "The crystal is held at 2% less and more volume, or 1% if its gap is narrow, with its shape and atoms relaxed, in the ground state's own method and magnetic order. The gap is that method's own, and not a hybrid's. No slope counts where the two sides differ widely, as when another band edge or spin state takes over. Our DFT code, VASP or ABINIT gives each cell's forces, stress, moments and levels. Our own scripts choose the cells, relax their atoms outside our DFT code, correct VASP's stress for its cutoff and take differences."}, "structure": {"cell": {"a": 4.715, "c": 15.449}, "sites": [["Fe", "6b", 0, 0, 0], ["C", "6a", 0, 0, 0.25], ["O", "18e", 0.2734, 0, 0.25]], "relaxed_in": "LAK", "starting_structure": "a measured one from the Crystallography Open Database"}, "values": {"gap's_slope_with_the_logarithm_of_the_volume_in_eV": 1.92, "gap's_slope_with_pressure_in_meV_per_GPa": -16.4, "least_direct_gap's_slope_with_the_logarithm_of_the_volume_in_eV": 1.73, "growth_of_the_moments_for_1%_more_volume_in_%": 0.07, "bulk_modulus_under_hydrostatic_pressure_in_GPa": 116}, "notes_on_the_results": {"notes": ["VASP calculated the response to pressure, in LAK.", "Under pressure: with 2% less and more volume (steps of 0.02 in ln V), and the shape and atoms relaxed, in the same magnetic order, the pressure changes by +2.41 and −2.25 GPa, which is a bulk modulus of 116 GPa. Each 1% of volume changes a by 0.21% and c by 0.59%.", "The LAK gap changes by −40 meV when squeezed and by +37 meV when stretched, so dE/d ln V is 1.92 eV and dE/dP is −16.4 meV per GPa.", "The least direct gap changes by −36 meV when squeezed and by +33 meV when stretched, so its dE/d ln V is 1.73 eV and its dE/dP is −14.9 meV per GPa.", "The integral of the spin density's size, which is 0.77 μB per atom, changes by −0.15% when squeezed and by +0.14% when stretched, so d ln m/d ln V is 0.07."]}, "run_times": {"this_calculation": ["The learned potential PET-OMat, finite-difference Hessian to precondition DFT's relaxation, 9 runs (10 atoms): 7 to 9 s each on 4 vCPUs (Intel Xeon), summing to 70 s.", "VASP, LAK relaxation in a fixed cell, 9 runs (10 atoms, 384 k-points, spin-polarised): from 6.3 min (2 steps) to 19 min (3 steps) on 32 vCPUs, summing to 94 min.", "VASP, LAK single point with band energies, 3 runs (10 atoms, 384 k-points, spin-polarised): from 7.9 min (bands at 125 k-points) to 10 min (bands at 156 k-points) on 16 vCPUs, summing to 27 min.", "Together these used 58 vCPU-hours."]}}